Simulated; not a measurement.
{"formula": "Sc2FeIn8", "space_group": "P4/mmm", "property": "orbital make-up of the electronic states", "method": {"name": "r²SCAN, with Löwdin's projections of the states", "program": "our DFT code", "known_error": "In our tests on 61 crystals, our DFT code and VASP agreed within 0.05 eV on a centre and 1 point on a share nine times in ten, but another choice of orbitals often changes a share by 10 to 60% of itself, and typically moves a centre by 0.1 eV, or by 0.3 for an early metal's d and 0.7 for a metal's p."}, "notes": ["Our DFT code projects the states on free atoms' orbitals, made orthogonal by Löwdin's method, and our own script averages over energy, so counts and shares are approximate.", "A shell's centre is the mean energy of the middle 80% of its filled states, over all its element's atoms, and its marks are the means around their 10% and 90% points. Its count includes its share of the bonds, so a formally empty shell has one too.", "Energies are from the Fermi level, and states are counted down to −12 eV, or −17 for Sc 3d, In 5s and In 5p. A shell may have gaps between its marks, so its centre is a mean and needn't be a level. Weight in a distant band can pull a mark far out, and the centre too.", "Densities of states are of both spins, and are converged to about 5%, except beside narrow peaks and in dips. Those at the Fermi level are averaged over about 0.1 eV, so beside a steep edge they take in its tail.", "The rest of the states lies in shells that aren't named, such as most elements' outer s, or in no orbital, as between the atoms. Most metals' empty p shells aren't projected on, so their neighbours' counts and shares take in part of that weight.", "The d shell of Sc is wide enough to take in part of the neighbours' states, so its weight in the filled states and at the Fermi level can be too high.", "These states are calculated without spin–orbit coupling, which would split In 5p.", "The remaining notes are on the crystal's structure and ground state.", "r²SCAN puts the magnetic metals Cr, Fe and Co too low in energy beside many of their compounds, so one that has been made can seem unstable, most of all where that element is among its competing phases.", "r²SCAN can give a metal moments that are too large, or that the real one lacks, and can choose the wrong order."], "values": {"filled_shells": {"Sc 3d": {"electrons_per_atom": 2.0, "centre_eV": -1.81, "lower_mark_eV": -5.3, "upper_mark_eV": -0.3}, "Fe 3d": {"electrons_per_atom": 6.8, "centre_eV": -2.52, "lower_mark_eV": -3.9, "upper_mark_eV": -0.7}, "In 5s": {"electrons_per_atom": 1.1, "centre_eV": -5.86, "lower_mark_eV": -9.1, "upper_mark_eV": -2.0}, "In 5p": {"electrons_per_atom": 2.1, "centre_eV": -3.56, "lower_mark_eV": -7.8, "upper_mark_eV": -0.9}}, "states_at_the_fermi_level_per_eV_per_atom": 0.41, "mean_states_per_eV_per_atom_in_ranges_from_the_fermi_level": {"−1.5 to 0 eV": 0.49, "−0.3 to 0 eV": 0.39, "0 to 0.3 eV": 0.43, "0 to 1.5 eV": 0.62}, "shares_at_the_fermi_level_percent": {"In 5p": 35, "Sc 3d": 28, "Fe 3d": 22, "In 5s": 12, "the rest": 4}, "states_at_the_fermi_level_per_eV_per_atom_of_its_element": {"Sc 3d": 0.62, "Fe 3d": 0.97, "In 5s": 0.068, "In 5p": 0.2}}, "structure": {"cell": {"a": 4.511, "c": 11.911}, "sites": [["Sc", "2g", 0, 0, 0.3125], ["Fe", "1a", 0, 0, 0], ["In", "2e", 0, 0.5, 0.5], ["In", "2h", 0.5, 0.5, 0.3108], ["In", "4i", 0, 0.5, 0.1257]], "relaxed_in": "r²SCAN", "starting_structure": "a guess, made by putting other elements into a known structure and scaling its cell"}, "ground_state": {"method": "r²SCAN", "program": "our DFT code", "energy_above_hull_meV_per_atom": 33, "magnetic_order": "antiferromagnetic"}, "notes_on_the_results": {"notes": ["Within 1.5 eV of the Fermi level the density of states, per eV and atom and averaged over about 0.1 eV, is highest (0.94) at the upper end of that range. Within 1.5 eV of the Fermi level it is lowest (0.38) at −0.05 eV."]}, "run_times": {"this_property": ["Our DFT code, r²SCAN single point with density of states (22 atoms, 6×6×6 k-mesh, 11×11×11 k-mesh for the density of states, spin-polarised): 2.0 min on 16 vCPUs (AMD EPYC)."]}}